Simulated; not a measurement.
{"formula": "TiRh4Zn2Al", "space_group": "P4/mmm", "property": "surface energy and work function", "of": {"face": "(1 0 1)", "terminations": ["half a plane of Rh, with TiAl at 0.88 Å beneath it as cut", "half a plane of Rh, with 2 Zn at 0.88 Å beneath it as cut"]}, "method": {"name": "r²SCAN on a slab", "program": "dft", "known_error": "In our r²SCAN tests, work functions were 0.2 eV too low on average and up to 0.7 (37 faces of 16 crystals), and five elements' mean surface energies within 21% of measurement; compounds' are untested."}, "notes": ["The surface stress is rough: in our test on one face of a metal, it went from 0.8 to 1.9 N/m with the mesh and the thickness.", "The cut leaves half of one plane on each side, and a face that ends in a whole plane can have very different values.", "The slab's two sides differ, so its energy and stress are their means, and any pair of numbers is in the order of the terminations.", "The slab is bare and stoichiometric. A learned potential (PET-OMat) chose its cut and starting positions, from which r²SCAN relaxed it, with its middle held. A reconstruction may have been missed, and no other thickness was tried."], "values": {"mean_surface_energy_J_per_m2": 2.57, "work_function_eV": [4.3, 4.61], "mean_tensile_surface_stress_averaged_over_directions_N_per_m": 1.6, "outer_atoms_move_out_from_slab_middle_A": [{"Rh": -0.16}, {"Rh": -0.34}]}, "structure": {"cell": {"a": 4.233, "c": 6.029}, "sites": [["Ti", "1a", 0, 0, 0], ["Rh", "4i", 0, 0.5, 0.2541], ["Zn", "1b", 0, 0, 0.5], ["Zn", "1c", 0.5, 0.5, 0], ["Al", "1d", 0.5, 0.5, 0.5]], "relaxed_in": "r²SCAN", "starting_structure": "a calculated one from the Open Quantum Materials Database", "slab": {"atoms": 48, "thickness_A": 10.4, "surface_cell": {"a": 7.37, "b": 8.47, "gamma": 90.0}}}, "ground_state": {"method": "r²SCAN", "program": "dft", "energy_above_hull_meV_per_atom": 0, "magnetic_order": "none"}, "notes_on_the_results": {"notes": ["The cut breaks 19.2 Rh–Rh (2.97 to 2.99 Å), 19.2 Rh–Zn (2.58 to 2.61 Å), 12.8 Rh–Al (2.58 Å), 9.6 Ti–Zn (2.99 to 3.01 Å), 9.6 Zn–Al (2.99 to 3.01 Å) and 6.4 Ti–Rh (2.61 Å) bonds per nm², for the two new faces together.", "Another cut of this face gives 2.57 J/m², as the mean of its two sides.", "Another cut of this face gives 2.51 J/m².", "Another cut of this face gives 2.52 J/m², as the mean of its two sides."]}, "run_times": {"this_property": ["The learned potential PET-OMat, first guess at the structure, which DFT may not use (8 atoms): 7 s on 4 vCPUs (Intel Xeon).", "The learned potential PET-OMat, screening and relaxations of candidate slabs, 3 runs (at most 112 atoms): from 30 s (1 face) to 2.6 min (13 faces) on 16 vCPUs, summing to 3.6 min.", "r²SCAN relaxation in a fixed cell, 7 runs (cell with vacuum): from 29 s (24 atoms, 81 k-points, 5 steps) to 80 s (48 atoms, 25 k-points, 5 steps) on 16 vCPUs, summing to 6.4 min.", "r²SCAN single point, 9 runs: from 9 s (16 atoms, 1,100 k-points) to 95 s (48 atoms, 100 k-points, cell with vacuum) on 16 vCPUs, summing to 7.7 min.", "r²SCAN single point, 3 runs (8 atoms): from 17 s (1,859 k-points) to 67 s (1,872 k-points) on 4 vCPUs (Intel Xeon), summing to 2.1 min.", "Together these used 4.9 vCPU-hours.", "These runs were for 7 cuts of its faces together."]}}